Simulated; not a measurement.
{"formula": "NiPdCu4", "space_group": "P4/mmm", "property": "electric field gradients and quadrupole couplings", "method": {"name": "r²SCAN", "program": "our DFT code", "known_error": "In our tests on 74 crystals, 83 quadrupole couplings of various elements lay typically 10% from the measured ones, and within 25% four times in five, though small ones can be far off."}, "notes": ["The gradients are for atoms at rest. Vzz is the tensor's principal value of largest size. A coupling is the size of eQVzz/h, for the isotope's tabulated quadrupole moment Q (Stone, IAEA, INDC(NDS)-0833, 2021). A site's number counts its element's sites in the structure's order.", "The gradient at Pd is what is left of large parts that cancel. In our repeats of gradients over 0.3 × 10²¹ V/m² that passed our other checks, our DFT code's and VASP's sizes differed by over a quarter at 3 of 36 sites of Pd and 12 of 55 of Pt.", "The gradient at Ni is less sure than the known error says. In our repeats of gradients over 0.3 × 10²¹ V/m² that passed our other checks, our DFT code's and VASP's sizes differed by over a quarter at 17 of 48 sites of Ni and 12 of 44 of Ir, against 4% of all others."], "caution": "Some of these results are doubtful; see the notes after them.", "values": {"sites": {"Ni": {"Vzz_1e21_V_per_m2": 0.18, "asymmetry": 0.0, "isotope": "61Ni", "quadrupole_coupling_size_MHz": 0.719, "highest_NQR_line_MHz": 0.36}, "Pd": {"Vzz_1e21_V_per_m2": 3.23, "asymmetry": 0.0, "isotope": "105Pd", "quadrupole_coupling_size_MHz": 51.5, "highest_NQR_line_MHz": 15.5}, "Cu1": {"Vzz_1e21_V_per_m2": -0.71, "asymmetry": 0.0, "Vzz_axis": "along c", "isotope": "63Cu", "quadrupole_coupling_size_MHz": 3.75, "highest_NQR_line_MHz": 1.88}, "Cu2": {"Vzz_1e21_V_per_m2": -0.02}}}, "structure": {"cell": {"a": 2.843, "c": 8.797}, "sites": [["Ni", "1a", 0, 0, 0], ["Pd", "1d", 0.5, 0.5, 0.5], ["Cu", "2g", 0, 0, 0.3137], ["Cu", "2h", 0.5, 0.5, 0.1551]], "relaxed_in": "r²SCAN", "starting_structure": "a calculated one from the Alexandria database"}, "ground_state": {"method": "r²SCAN", "program": "our DFT code", "energy_above_hull_meV_per_atom": 60, "magnetic_order": "none"}, "notes_on_the_results": {"notes": ["At Cu2, a coarser mesh of k-points changes the gradient by 34%.", "By Löwdin's projections, Cu1's d orbitals hold 9.79 electrons, and dxy + dx²−y² − (dxz + dyz)/2 − dz² is +0.01, with z along the axis of Vzz; Cu2's d orbitals hold 9.78 electrons, and dxy + dx²−y² − (dxz + dyz)/2 − dz² is −0.01, with z along the axis of Vzz. These counts move charge from anions to cations, so they compare only between sites with like neighbours, and to about 0.03 electron. A positive imbalance makes Vzz more positive, but uneven p orbitals, which aren't counted, often outweigh it.", "At Ni and Pd, a coarser mesh of k-points may change the gradient by up to a quarter, or by 0.04 × 10²¹ V/m² where it is small.", "At Cu2 the asymmetry comes out as 0.00, with Vzz along c, and 63Cu's coupling and highest NQR line as 0.133 and 0.066 MHz. Only Vzz is given as a value, and it shows only that the gradient is near zero, since in a metal so small a one may be mostly the k-mesh's noise."]}, "run_times": {"this_property": ["Our DFT code, r²SCAN single point with electric field gradients (6 atoms, 5,400 k-points): 25 s on 16 vCPUs (AMD EPYC).", "Our DFT code, r²SCAN single point with electric field gradients (6 atoms, 2,420 k-points): 29 s on 4 vCPUs (AMD EPYC).", "Our DFT code, r²SCAN single point (6 atoms, 1,152 k-points): 22 s on 4 vCPUs (AMD EPYC).", "Together these used 10 vCPU-minutes."]}}